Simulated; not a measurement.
{"formula": "MgNiZn", "space_group": "I4mm", "property": "electric field gradients and quadrupole couplings", "method": {"name": "r²SCAN", "program": "our DFT code", "known_error": "In our tests on 74 crystals, 83 quadrupole couplings of various elements lay typically 10% from the measured ones, and within 25% four times in five, though small ones can be far off."}, "notes": ["The gradients are for atoms at rest. Vzz is the tensor's principal value of largest size. A coupling is the size of eQVzz/h, for the isotope's tabulated quadrupole moment Q (Stone, IAEA, INDC(NDS)-0833, 2021).", "The gradient at Ni is less sure than the known error says. In our repeats of gradients over 0.3 × 10²¹ V/m² that passed our other checks, our DFT code's and VASP's sizes differed by over a quarter at 17 of 48 sites of Ni and 12 of 44 of Ir, against 4% of all others."], "caution": "Some of these results are doubtful; see the notes after them.", "values": {"sites": {"Mg": {"Vzz_1e21_V_per_m2": 0.04, "asymmetry": 0.0, "isotope": "25Mg", "quadrupole_coupling_size_MHz": 0.216, "highest_NQR_line_MHz": 0.065}, "Ni": {"Vzz_1e21_V_per_m2": 0.24, "asymmetry": 0.0, "isotope": "61Ni", "quadrupole_coupling_size_MHz": 0.93, "highest_NQR_line_MHz": 0.465}, "Zn": {"Vzz_1e21_V_per_m2": 2.0, "asymmetry": 0.0, "Vzz_axis": "along c", "isotope": "67Zn", "quadrupole_coupling_size_MHz": 5.91, "highest_NQR_line_MHz": 1.77}}}, "structure": {"cell": {"a": 3.001, "c": 9.383}, "sites": [["Mg", "2a", 0, 0, 0], ["Ni", "2a", 0, 0, 0.3297], ["Zn", "2a", 0, 0, 0.7002]], "relaxed_in": "r²SCAN", "starting_structure": "a calculated one from the Alexandria database"}, "ground_state": {"method": "r²SCAN", "program": "our DFT code", "energy_above_hull_meV_per_atom": 105, "magnetic_order": "none"}, "notes_on_the_results": {"notes": ["At Mg and Ni, a coarser mesh of k-points may change the gradient by up to a quarter, or by 0.04 × 10²¹ V/m² where it is small.", "The remaining notes are on the crystal's structure and ground state.", "The crystal lies 105 meV per atom above another structure of this formula, one built by analogy with a form of MgCoZn, in space group Imma."]}, "run_times": {"this_property": ["Our DFT code, r²SCAN single point with electric field gradients (3 atoms, 24,696 k-points): 10 s on 16 vCPUs (AMD EPYC).", "Our DFT code, r²SCAN single point with electric field gradients (3 atoms, 9,600 k-points): 56 s on 4 vCPUs (Intel Xeon).", "Together these used 6.4 vCPU-minutes."]}}